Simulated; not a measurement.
{"formula": "YTi2O5", "space_group": "Pmmn", "property": "relaxed structure and formation energy", "method": {"name": "r²SCAN", "program": "dft", "known_error": "On oxides and halides in our tests, it missed measured formation enthalpies by 0.07 eV per atom and volumes by 1% on average. Its competing phases and elements may have used any of our builds. Put on one zero, their energies agreed within 0.13 meV per atom in nine of ten, but about one magnetic run in fifty ended in another state."}, "notes": ["A learned potential took the relaxation's first steps, and DFT finished it. No distortion of lower symmetry was looked for, except any that an order of spins or orbitals brings, so the crystal may be unstable against one.", "The hull is built from a list of measured and predicted phases of these elements, in the same method. Most of those were relaxed by a learned potential and then loosely by DFT, which in a few left the potential's cell as it was.", "In our tests the cohesive energies of 22 transition metals missed by 0.4 eV per atom on average, and a compound carries its elements' errors in proportion.", "A label such as O1 counts that element's sites, in the structure's order.", "The formation energy is relative to hcp Y (ferromagnetic in r²SCAN, unlike the real metal; the moments lower that metal by about 40 meV per Y atom), ω-Ti (lower in r²SCAN than its usual form) and O₂ molecules.", "Our list of phases has no other structure of this formula, so none was compared.", "Its gap is called direct or indirect in the zone of the magnetic cell, which is twice as large as the crystal's primitive cell and folds its bands.", "r²SCAN can choose the wrong magnetic order, or give one to a crystal that really has none."], "caution": "Some of these results are doubtful; see the notes after them.", "values": {"formation_energy_eV_per_atom": -3.433, "energy_above_hull_meV_per_atom": 74, "cohesive_energy_eV_per_atom": 6.89, "band_gap_eV": 0.23, "gap_is_direct": false, "least_direct_gap_eV": 0.25, "density_g_per_cm3": 4.32, "volume_Å3_per_atom": 12.7, "magnetic_order": "antiferromagnetic", "kind_of_order_is_decided_in_this_method": true, "net_moment_μB_per_formula_unit": 0.0, "dimensions_of_bonding": 3, "is_polar": false, "nearest_neighbours_Å": {"Ti–O": 1.77, "Y–O": 2.3}, "neighbours": {"Y": "8 O (2 at 2.30, 4 at 2.42 and 2 at 2.44 Å)", "Ti": "5 O at 1.77 to 2.05 Å", "O1": "2 Ti at 1.98 Å (135° apart) and 2 Y at 2.30 Å", "O2": "3 Ti (2 at 1.96 and 1 at 2.05 Å) and 1 Y at 2.44 Å", "O3": "1 Ti at 1.77 Å and 2 Y at 2.42 Å"}, "shortest_distances_of_other_pairs_Å": {"Ti–Ti": 2.99, "Y–Ti": 3.39, "Y–Y": 3.52}, "lowest_mixture_of_other_formulas": [{"formula": "Y3Ti4O12", "space_group": "Pnma", "share_of_atoms": 0.792, "formation_energy_eV_per_atom": -3.597, "structure_is_by_analogy": true}, {"formula": "Ti2O3", "space_group": "R-3c", "share_of_atoms": 0.208, "formation_energy_eV_per_atom": -3.164, "structure_is_from": "the Materials Project"}], "energy_above_that_mixture_meV_per_atom": 74}, "structure": {"origin_choice": 2, "cell": {"a": 3.519, "b": 11.743, "c": 4.918}, "sites": [["Y", "2a", 0.25, 0.25, 0.1428], ["Ti", "4e", 0.25, 0.5942, 0.4002], ["O", "2b", 0.25, 0.75, 0.5554], ["O", "4e", 0.25, 0.0801, 0.4276], ["O", "4e", 0.25, 0.6353, 0.0545]], "relaxed_in": "r²SCAN", "before_relaxation": {"source": "a calculated one from the Alexandria database", "space_group": "Pmmn", "origin_choice": 2, "cell": {"a": 3.54, "b": 11.941, "c": 4.96}, "sites": [["Y", "2a", 0.25, 0.25, 0.1222], ["Ti", "4e", 0.25, 0.5948, 0.4218], ["O", "2b", 0.25, 0.75, 0.5767], ["O", "4e", 0.25, 0.08, 0.4133], ["O", "4e", 0.25, 0.6371, 0.0772]]}}, "notes_on_the_results": {"notes": ["In r²SCAN+U the crystal comes out ferromagnetic instead.", "Through its 8 O, Y shares faces with 2 Y, edges with 4 Ti, and corners with 6 Ti. Through its 5 O, Ti shares edges with 2 Y and 2 Ti, and corners with 3 Y and 3 Ti (Ti–O–Ti 128 to 135°).", "In its magnetic order, a distortion strains the crystal by up to 0.5% and shifts atoms by up to 0.05 Å, which is averaged out in the structure that is given.", "In r²SCAN, a gap as narrow as this crystal's is often half the real one, or less."]}, "run_times": {"relaxation_and_ground_state": ["The learned potential PET-MAD, first guess at the structure, which DFT may not use (16 atoms): 11 s on 4 vCPUs (AMD EPYC).", "r²SCAN single point, 2 runs (16 atoms, spin-polarised): 12 s (48 k-points) and 29 s (512 k-points) on 4 vCPUs.", "r²SCAN single point (16 atoms, 420 k-points, spin-polarised): 9 s on 16 vCPUs (AMD EPYC).", "r²SCAN relaxation, 4 runs (spin-polarised): from 28 s (16 atoms, 216 k-points, 7 steps) to 60 s (32 atoms, 256 k-points, 2 steps) on 16 vCPUs, summing to 2.6 min.", "r²SCAN relaxation, 3 runs (32 atoms, spin-polarised): from 5 s (48 k-points, 6 steps) to 5 s (48 k-points, 7 steps) on one H100 GPU, summing to 14 s.", "r²SCAN single point, 4 runs (16 atoms, 140 k-points, light settings): from 10 s to 26 s (spin-polarised) on 4 vCPUs (AMD EPYC), summing to 78 s.", "r²SCAN single point, 17 runs (spin-polarised): from 7 s (16 atoms, 160 k-points, light settings) to 59 s (64 atoms, 64 k-points, light settings) on 16 vCPUs (AMD EPYC), summing to 5.1 min.", "r²SCAN relaxation, 5 runs (spin-polarised): from 20 s (32 atoms, 48 k-points, 3 steps) to 50 s (32 atoms, 256 k-points, 2 steps) on 16 vCPUs (AMD EPYC), summing to 3.1 min.", "r²SCAN single point with band energies, 2 runs (32 atoms, 256 k-points, spin-polarised): 64 s (bands at 67 k-points) and 68 s (bands at 113 k-points) on 16 vCPUs (AMD EPYC).", "Together these used 3.7 vCPU-hours and 14 s of an H100."]}}